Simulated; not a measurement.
{"material": "Al0.67Sc0.33N with La on 8.33% of the cation sites, as a (0001) film at +2% biaxial strain", "series": ["Wurtzites with 4 La on cation sites, in a cell of 48 formula units, as a film at +2% strain: the host changes", "Al0.67Sc0.33N with 4 X on cation sites, in a cell of 48 formula units, as a film at +2% strain: the element X changes", "Al0.67Sc0.33N with 4 La on cation sites, in a cell of 48 formula units, as a film: the strain changes", "Al0.67Sc0.33N with n La on cation sites, in a cell of 48 formula units, as a film at +2% strain: the number n changes"], "method": "Plane-wave PAW DFT in our DFT code, with static nuclei, in a neutral periodic cell of 48 formula units, Al28Sc16La4N48. Structures were searched with the learned potential PET-MAD, which also proposed the steps, and relaxed on r²SCAN+rVV10's forces at the k-point (¼, ¼, ¼). Values in r²SCAN, PBEsol and LDA are each relaxed again in that functional, on its own lattice, and HSE06's are single points on the r²SCAN+rVV10 structures. Energies, gaps and charges are taken on four k-points that include Γ, after a search for lower electronic states, which also tries spin in the main method, and in the others if the gap is narrow. A gap is between the last filled and the first empty level there, a defect's included. The smooth cutoff is centred at 570 eV, or 510 eV in HSE06. The film is a bulk cell with no surfaces, whose plane is held at this strain from the same composition's stress-free wurtzite phase (positive is tensile). Its height is free. The cations are in one fixed quasi-random arrangement. Coordinations are Hoppe's effective ones, with their weighted bond lengths. The dopants' and vacancies' sites aren't searched again in the reversed state, so it can differ in energy. Uniform reversal is a climbing elastic band on which the columns of atoms along c are held in step. The atoms are otherwise free. A barrier is its top over the starting state. That top wasn't tested for a second unstable direction, so a lower way may lie beside it. The polarisation is half the charge that a reversal moves along c, by Berry phases. Those phases, and the images' and the reversed state's energies, are at (¼, ¼, ¼). The steepest slope is the field along c at which the band's own path would run downhill throughout. Nothing is relaxed in a field, so it only estimates the intrinsic coercive field. Real films switch by nuclei and moving walls, at lower fields. The free path holds no atoms, and its barrier depends on the cell's size. It was searched with PET-MAD, on which its way between the saddles rests. The other methods have only the saddle that is highest in the main one.", "known_errors": ["The checks against measurements give mean differences, for r²SCAN+rVV10 unless another method is named. Our marks were set beforehand. A value's is in brackets, and changes between compositions or stresses have to be within 50% of their size, with 80% going the right way.", "The polarisation, against the remanent one of AlScN, AlBN, AlYN, AlGdN, GaScN and ZnMgO films: 7% off on 15 values (mark 10%); the changes are 37% off; 6 of 6 go the right way. This met our marks.", "The steepest slope of a uniform reversal's energy against its polarisation, in stress-free cells, against alloy films' coercive fields: 4.0 times as large on 9 values (mark 50%). This missed our marks. In clamped AlScN it's 6 times. Films switch by nuclei and moving walls.", "That slope's relative changes, against those of coercive fields: the changes are 39% off; 12 of 14 go the right way. This met our marks.", "Barriers have no measured values. Other dopants weren't checked, nor the effects of vacancies.", "VASP's r²SCAN+rVV10 differs by 1% on 6 barriers (of 228 meV per formula unit on average).", "In undoped crystals, on 24 barriers (of 409 meV per formula unit on average), the differences from the RPA are 3% for r²SCAN+rVV10, 4% for r²SCAN, 8% for PBEsol, 4% for LDA and 2% for HSE06.", "The free path is searched twice, the second time harder, and the lower sound one is kept. ", "Our DFT code warns that the Berry phases' mesh is coarse, but 2×2×4 k-points changed 7 polarisations by 0.2% at most.", "Another quasi-random arrangement of the dopants changed 12 uniform barriers by 4% on average, and 19 meV per formula unit at most."], "starting_state": {"r²SCAN+rVV10": {"a_A": 3.396, "c_A": 4.976, "c_over_a": 1.465, "mean_u": 0.4077, "least_and_most_buckling_of_a_column_A": [0.13, 0.62], "volume_per_cation_site_A3": 24.85, "by_element": {"Al": {"coordination": 3.9, "bond_A": 1.933, "bader_charge_e": 2.48}, "Sc": {"coordination": 4.1, "bond_A": 2.114, "bader_charge_e": 1.88}, "La": {"coordination": 4.2, "bond_A": 2.361, "bader_charge_e": 1.8}, "N": {"coordination": 3.6, "bond_A": 1.988, "bader_charge_e": -2.23}}, "mean_stress_in_the_plane_GPa": 4.6}, "gap_eV": {"r²SCAN+rVV10": 2.86, "HSE06": 3.69}}, "uniform_reversal": {"by the layered hexagonal structure": {"motion": "Each buckled layer flattens, and buckles the other way.", "barrier_meV_per_formula_unit": {"r²SCAN+rVV10": 194.4, "r²SCAN": 201.3, "PBEsol": 155.7, "LDA": 155.6, "HSE06": 192.0}, "polarisation_uC_per_cm2": {"r²SCAN+rVV10": 91.8, "r²SCAN": 92.6, "PBEsol": 88.9, "LDA": 89.0}, "steepest_slope_as_a_field_there_and_back_MV_per_cm": {"r²SCAN+rVV10": [19.3, 20.3], "r²SCAN": [19.8, 20.9], "PBEsol": [16.2, 16.7], "LDA": [16.8, 17.2]}, "reversed_state's_energy_meV_per_formula_unit": {"r²SCAN+rVV10": 11.0, "r²SCAN": 10.2, "PBEsol": 10.6, "LDA": 12.2}, "r²SCAN+rVV10": {"anions'_mean_travel_against_the_cations_A": 0.928, "effective_charge_of_an_anion_over_that_travel_e": -3.07, "images": {"charge_switched_uC_per_cm2": [0.0, 5.2, 13.7, 27.3, 46.6, 69.5, 94.1, 116.6, 137.9, 156.3, 169.6, 178.0, 183.5], "energy_meV_per_formula_unit": [0.0, 7.5, 31.5, 72.2, 125.6, 174.3, 194.0, 177.5, 135.2, 85.4, 44.7, 19.3, 11.0], "largest_force_left_eV_per_A": 0.06}}, "top": {"r²SCAN+rVV10": {"a_A": 3.396, "c_A": 4.587, "c_over_a": 1.351, "mean_u": 0.503, "least_and_most_buckling_of_a_column_A": [-0.03, 0.0], "volume_per_cation_site_A3": 22.91, "by_element": {"Al": {"coordination": 3.7, "bond_A": 1.909, "bader_charge_e": 2.5}, "Sc": {"coordination": 4.3, "bond_A": 2.082, "bader_charge_e": 1.86}, "La": {"coordination": 4.6, "bond_A": 2.311, "bader_charge_e": 1.74}, "N": {"coordination": 3.6, "bond_A": 1.968, "bader_charge_e": -2.23}}, "mean_stress_in_the_plane_GPa": -12.6}, "gap_eV": {"r²SCAN+rVV10": 1.46, "HSE06": 2.14}}}}, "lowest_free_path_found": {"search": "PET-MAD relaxed 10 paths, towards 1 reversed state. The one that was kept, by its r²SCAN+rVV10 top, began as the route by the layered hexagonal structure, taken by single columns. It has 15 high summits in PET-MAD, of which r²SCAN+rVV10 refined 1.", "barrier_meV_per_formula_unit": {"r²SCAN+rVV10": 47.2, "r²SCAN": 45.8, "PBEsol": 43.4, "LDA": 44.8, "HSE06": 44.5}, "r²SCAN+rVV10": {"barrier_eV_per_cell": 2.27, "barrier_over_the_lowest_uniform_one": 0.24, "columns_at_the_top": {"under a fifth of the way": 10, "on their way": 2, "over four fifths of the way": 12}}, "top": {"r²SCAN+rVV10": {"a_A": 3.396, "c_A": 4.969, "c_over_a": 1.463, "mean_u": 0.5023, "least_and_most_buckling_of_a_column_A": [-0.6, 0.62], "volume_per_cation_site_A3": 24.82, "by_element": {"Al": {"coordination": 3.9, "bond_A": 1.923, "bader_charge_e": 2.48}, "Sc": {"coordination": 4.1, "bond_A": 2.112, "bader_charge_e": 1.88}, "La": {"coordination": 4.3, "bond_A": 2.365, "bader_charge_e": 1.81}, "N": {"coordination": 3.6, "bond_A": 1.981, "bader_charge_e": -2.23}}, "mean_stress_in_the_plane_GPa": 2.2}, "gap_eV": {"r²SCAN+rVV10": 2.57, "HSE06": 3.4}}}, "changes": {"from": "Al0.67Sc0.33N with La on 8.33% of the cation sites, as a (0001) film at 0% biaxial strain", "the barrier to uniform reversal by the layered hexagonal structure, in meV per formula unit": {"r²SCAN+rVV10": -112.9, "r²SCAN": -110.9, "PBEsol": -107.8, "LDA": -111.8, "HSE06": -111.0, "methods_agree_on_the_sign": "yes"}, "the barrier on the lowest free path found, in meV per formula unit": {"r²SCAN+rVV10": -13.1, "r²SCAN": -11.2, "PBEsol": -14.8, "LDA": -16.2, "HSE06": -11.6, "methods_agree_on_the_sign": "yes"}, "the polarisation that reverses by the layered hexagonal structure, in μC/cm²": {"r²SCAN+rVV10": -12.6, "r²SCAN": -12.2, "PBEsol": -13.7, "LDA": -14.3, "methods_agree_on_the_sign": "yes"}}, "r²SCAN+rVV10_structure_at_the_top_by_the_layered_hexagonal_structure": {"cell_A": [[10.188, 0.0, 0.0], [0.0, 11.764, 0.0], [0.0, 0.0, 9.175]], "fractional_positions": {"Al": "0.0013 0.0051 0.9802; 0.1657 0.2383 0.9983; 0.0031 0.1528 0.2415; 0.9951 0.9985 0.4717; 0.1642 0.2387 0.4602; 0.9970 0.1433 0.7133; 0.1676 0.9283 0.2340; 0.9898 0.4966 0.4691; 0.9892 0.6772 0.7189; 0.1609 0.9213 0.7174; 0.3398 0.1666 0.2289; 0.5039 0.4112 0.2400; 0.5072 0.2473 0.4731; 0.3360 0.4985 0.9843; 0.4956 0.7584 0.9720; 0.4996 0.9259 0.2293; 0.5040 0.7608 0.4789; 0.5015 0.9203 0.7218; 0.8480 0.2277 0.9958; 0.6648 0.1628 0.2384; 0.6652 0.0008 0.4723; 0.8353 0.2327 0.4615; 0.6702 0.1532 0.7156; 0.8277 0.9348 0.2360; 0.6657 0.5060 0.4682; 0.8248 0.7620 0.4880; 0.6647 0.6850 0.7078; 0.8298 0.9274 0.7109", "Sc": "0.1734 0.4031 0.2320; 0.0079 0.4949 0.9901; 0.1674 0.7567 0.9647; 0.1650 0.7557 0.4849; 0.3262 0.9994 0.9789; 0.5060 0.2501 0.9807; 0.3358 0.0025 0.4737; 0.3367 0.1621 0.7259; 0.5025 0.4169 0.7104; 0.3429 0.6727 0.2257; 0.3364 0.4993 0.4693; 0.3424 0.6730 0.7240; 0.6652 0.0028 0.9786; 0.8315 0.3969 0.2345; 0.8296 0.7718 0.9582; 0.6592 0.6812 0.2396", "La": "0.1537 0.4019 0.7287; 0.9919 0.6817 0.2291; 0.8174 0.3964 0.7284; 0.6769 0.5098 0.9717", "N": "0.9992 0.9944 0.2386; 0.1688 0.2268 0.2354; 0.0022 0.1591 0.4655; 0.1518 0.4052 0.4659; 0.9971 0.9894 0.7156; 0.1524 0.2112 0.7264; 0.0086 0.1596 0.9927; 0.1830 0.4041 0.9965; 0.9996 0.4881 0.2339; 0.1869 0.7746 0.2264; 0.9810 0.6657 0.4936; 0.1560 0.9268 0.4767; 0.9823 0.5228 0.7253; 0.1565 0.7597 0.7225; 0.9935 0.6709 0.9603; 0.1512 0.9252 0.9766; 0.3351 0.0063 0.2309; 0.5036 0.2478 0.2336; 0.3384 0.1800 0.4758; 0.5127 0.4073 0.4732; 0.3326 0.9867 0.7242; 0.5223 0.2421 0.7258; 0.3281 0.1717 0.9828; 0.4866 0.4184 0.9827; 0.3470 0.4938 0.2376; 0.4975 0.7723 0.2348; 0.3464 0.6759 0.4784; 0.5111 0.9188 0.4753; 0.3384 0.5044 0.7198; 0.5112 0.7658 0.7174; 0.3458 0.6608 0.9753; 0.4933 0.9120 0.9786; 0.6606 0.0053 0.2317; 0.8358 0.2213 0.2454; 0.6648 0.1616 0.4701; 0.8322 0.4050 0.4682; 0.6622 0.9970 0.7218; 0.8369 0.2060 0.7158; 0.6824 0.1724 0.9862; 0.8623 0.3823 0.9989; 0.6596 0.4983 0.2482; 0.8104 0.7837 0.2310; 0.6660 0.6776 0.4750; 0.8290 0.9257 0.4783; 0.6502 0.5300 0.6979; 0.8271 0.7658 0.7150; 0.6557 0.6958 0.9718; 0.8436 0.9390 0.9749"}}, "run_times": ["one route's r²SCAN+rVV10 relaxations and elastic bands in our DFT code, with starts and steps from PET-MAD (96 atoms): 1,047 s on 8 vCPUs (Intel Xeon).", "a search for paths with PET-MAD, and its r²SCAN+rVV10 saddles in our DFT code, 2 runs (96 atoms): 1,543 to 4,400 s each on 16 vCPUs (Intel Xeon).", "r²SCAN+rVV10 single points in our DFT code, with a search for lower electronic states and Bader charges (96 atoms): 745 s on 8 vCPUs (Intel Xeon).", "the phases, bands and saddle relaxed again in r²SCAN, in our DFT code, with steps from PET-MAD (96 atoms): 329 s on 8 vCPUs (AMD EPYC).", "r²SCAN single points in our DFT code, with a search for lower electronic states (96 atoms): 655 s on 8 vCPUs (Intel Xeon).", "the phases, bands and saddle relaxed again in PBEsol, in our DFT code, with steps from PET-MAD (96 atoms): 1,928 s on 8 vCPUs (Intel Xeon).", "PBEsol single points in our DFT code, with a search for lower electronic states (96 atoms): 264 s on 8 vCPUs (Intel Xeon).", "the phases, bands and saddle relaxed again in LDA, in our DFT code, with steps from PET-MAD (96 atoms): 1,467 s on 8 vCPUs (Intel Xeon).", "LDA single points in our DFT code, with a search for lower electronic states (96 atoms): 59 s on 8 vCPUs (AMD EPYC).", "HSE06 single points in our DFT code, with a search for lower electronic states (96 atoms): 64 s on one H100.", "r²SCAN+rVV10 single points in our DFT code, with a search for lower electronic states and Berry phases (96 atoms): 914 s on 8 vCPUs (Intel Xeon).", "r²SCAN single points in our DFT code, with a search for lower electronic states and Berry phases (96 atoms): 399 s on 8 vCPUs (AMD EPYC).", "PBEsol single points in our DFT code, with a search for lower electronic states and Berry phases (96 atoms): 283 s on 8 vCPUs (Intel Xeon).", "LDA single points in our DFT code, with a search for lower electronic states and Berry phases (96 atoms): 153 s on 8 vCPUs (Intel Xeon)."]}